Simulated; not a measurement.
{"formula": "LiPd2Ge", "space_group": "Fm-3m", "property": "relaxed structure and ground state", "method": {"name": "PBE+D3", "program": "dft", "in_general": "The crystal is relaxed with density functional theory in a plane-wave PAW code, using PBE+D3, with spin. That is PBE, a GGA functional, with the D3(BJ) correction for dispersion forces. DFT starts from a learned potential's guess (PET-MAD or PET-OMat) where that lies near the starting structure, and from the starting structure too where the guess goes far. A few collinear magnetic orders are tried wherever a moment survives, and the relaxation keeps the starting symmetry unless such an order lowers it. All this is at 0 K, for perfectly ordered crystals, without zero-point energy, spin–orbit coupling or a Hubbard U."}, "structure": {"cell": {"a": 5.983}, "sites": [["Li", "4a", 0, 0, 0], ["Pd", "8c", 0.25, 0.25, 0.25], ["Ge", "4b", 0.5, 0.5, 0.5]], "relaxed_in": "PBE+D3", "starting_structure": "a calculated one from the Materials Project", "before_relaxation": {"space_group": "Fm-3m", "cell": {"a": 6.024}, "sites": [["Li", "4a", 0, 0, 0], ["Pd", "8c", 0.25, 0.25, 0.25], ["Ge", "4b", 0.5, 0.5, 0.5]]}}, "values": {"volume_Å3_per_atom": 13.39, "density_g_per_cm3": 9.07, "formation_energy_eV_per_atom": -0.672, "band_gap_eV": 0.0, "magnetic_order": "none"}, "notes_on_the_results": {"notes": ["Relaxed LiPd₂Ge: space group Fm-3m, 4 atoms in the primitive cell, 13.39 Å³ per atom, 9.07 g/cm³", "Neighbours: Li has 8 Pd at 2.59 Å and 6 Ge at 2.99 Å. Pd has 4 Li at 2.59 Å, 4 Ge at 2.59 Å and 6 Pd at 2.99 Å. Ge has 8 Pd at 2.59 Å and 6 Li at 2.99 Å.", "Formation energy: −0.672 eV per atom, from bcc Li (space group Im-3m), fcc Pd (space group Fm-3m) and Ge (space group Fd-3m).", "Magnetism: no moments. No lower state came from starting with parallel spins.", "Band gap (PBE+D3): none, so it is a metal. The density of states at the Fermi level, averaged over about 0.1 eV, is 0.43 per eV per atom."]}, "run_times": {"this_calculation": ["PBE+D3 single point, 4 runs (4 atoms): from 3 s (6×6×6 k-mesh, spin-polarised) to 3 s (9×9×9 k-mesh, spin-polarised, light settings) on 4 vCPUs (AMD EPYC), summing to 12 s.", "PBE+D3 relaxation, 2 runs (4 atoms, 5 steps): 4 s (9×9×9 k-mesh) and 7 s (16×16×16 k-mesh) on 4 vCPUs (AMD EPYC).", "PBE+D3 single point with band energies (4 atoms, 9×9×9 k-mesh, bands at 145 k-points): 4 s on 4 vCPUs (AMD EPYC).", "s-dftd3, D3 dispersion energies at several volumes (4 atoms): 1 s on 4 vCPUs (AMD EPYC).", "Together these used 1.9 vCPU-minutes."]}}